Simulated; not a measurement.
{"material": "amorphous SiO₂/largely crystalline HfO₂ with an oxide layer of 50% Ca and 50% Zr", "family": "dipole layers between amorphous silica and largely crystalline hafnia", "design": {"dopant": "Zr", "codopant": "Ca", "share": 50}, "added_cations_1e14_per_cm2": {"Ca": 3.63, "Zr": 3.63}, "method": "Learned potentials made this structure. NEP89 quenched the two films, and PET-MAD relaxed them, and then, with every mass set to 25 u, melted the middle of the stack at 5000 K, held it at 3200 K for 4.5 ps, cooled it to 1400 K in 9 ps and then to 100 K, and relaxed it. r²SCAN at 500 eV (PAW, Γ point, dipole correction) then relaxed it for up to 12 steps, towards 0.12 eV/Å. Atoms tagged 0 stayed where the potentials put them, and those tagged 2 moved as one body. The undoped stacks' and crystalline oxides' values were calculated beforehand in the DFT code, with the same PAW files. A threshold shift is the vacuum step of a blank, which is the same stack with a layer of HfO₂, less this stack's.", "check_against_measurements": "This method missed its check: for six elements, differences between mean shifts were 0.32 V off, where 0.25 was allowed and predicting no change gives 0.44. That supports a large change's direction, and not its size. The other quantities are unchecked. No measured shift was compared for Ca. No measured shift was compared for Zr.", "limits": "There is no silicon channel, gate metal or fixed charge, and the layer was put at the interface by hand. The potentials have no explicit long-range electrostatics. PET-MAD's energies favour large dipoles more than r²SCAN's do, so it probably exaggerates differences between layers. The slab's free faces can set its gap. The melt's height is fixed by an assumed volume for each oxide, which the added thickness mostly repeats.", "note": "This is one small glass. Its step scatters from glass to glass by 0.6 to 1.2 V, depending on the layer, so only the mean of many is a prediction. A state's shares are as the DFT code divides it among the atoms, and another division would give other shares.", "zero_of_the_shifts": "The blank only adds HfO₂ to HfO₂, which should shift nothing, yet its vacuum step lies 0.26 ± 0.05 V from that of the stack with no layer, for an unknown cause. So the zero of these shifts is unsure by about that much, and those from the blank were mostly more negative than the measured ones.", "threshold_shift_of_all_cells_V": {"mean": -0.482, "standard_error": 0.075, "cells": 127, "mean_from_the_stack_with_no_layer": -0.213}, "r2SCAN": {"vacuum_step_hafnia_less_silica_eV": -1.035, "slab_gap_eV": 4.146, "highest_filled_state_shares": {"O": 0.93, "Si": 0.05, "Hf": 0.0, "Zr": 0.0, "Ca": 0.02}, "lowest_empty_state_shares": {"O": 0.37, "Si": 0.02, "Hf": 0.16, "Zr": 0.45, "Ca": 0.01}, "threshold_shift_V": 0.069, "largest_force_left_eV_per_angstrom": 0.11, "dopants": {"Ca": {"effective_coordination_number": 4.29, "oxygen_bond_angstrom": 2.309, "share_of_its_oxygens_on_Si": 0.56, "share_of_its_oxygens_on_Hf": 0.33}, "Zr": {"effective_coordination_number": 4.82, "oxygen_bond_angstrom": 2.067, "share_of_its_oxygens_on_Si": 0.42, "share_of_its_oxygens_on_Hf": 0.58}}, "Si_O_Si_bridges": 41, "oxygens_on_one_Si": 15, "O_O_bonds": 0}, "HSE06_on_that_structure": {"vacuum_step_hafnia_less_silica_eV": -1.14, "slab_gap_eV": 5.303}, "structure_from_the_learned_potentials": {"cell_angstrom": [10.5, 10.5, 29.0], "elements": "O Si Si Si O O O Si O O O O O O O Si O O Si Si O O Si O O Si O O Si O Si O Si O Si O O O Si O O O O O Si Si O O O Si O O O O Si O O Si O O O O O Si O Si O Si Si Si O O O O Hf O O O Hf Hf O Hf O Hf Hf O O Hf O O O O Hf O O O O Hf Hf O O O Hf O O Hf O O O O Hf O Hf Hf O O Hf Hf Hf O O O O O O O O O Hf O O Hf Hf Hf Hf O O O O Hf O O O O O O Zr Ca O Ca O O O Ca O Ca Zr Zr O O O Zr O O", "tags": "00010101100101010011101101110001011110000001000010010101011110101100010112121211111222221212111212222222112122211212121121221211112122121122211111111111111111111111", "positions_angstrom": [[7.743, 0.365, 5.66], [9.655, 6.299, 8.279], [7.18, 1.645, 6.535], [8.545, 6.617, 11.237], [1.966, 5.513, 5.862], [2.345, 3.396, 9.737], [10.245, 7.582, 7.494], [2.106, 9.056, 10.384], [3.525, 0.093, 16.412], [6.762, 8.245, 5.466], [7.498, 1.3, 8.113], [0.631, 9.61, 10.77], [8.402, 5.485, 7.628], [5.514, 0.517, 11.877], [0.429, 5.288, 8.201], [0.239, 0.352, 11.718], [3.124, 0.401, 6.887], [3.268, 7.054, 7.625], [0.979, 7.222, 14.604], [2.594, 6.493, 12.101], [9.063, 7.87, 12.07], [9.973, 4.476, 5.909], [5.351, 6.903, 11.2], [5.316, 8.488, 11.427], [5.882, 6.712, 7.453], [9.149, 5.327, 13.742], [9.166, 0.633, 11.791], [7.308, 10.34, 10.262], [1.796, 0.036, 7.757], [5.55, 1.588, 6.336], [4.544, 6.226, 8.211], [2.317, 7.495, 10.8], [3.195, 3.532, 8.303], [9.171, 6.653, 9.767], [2.739, 0.32, 17.88], [0.985, 0.167, 13.129], [8.964, 3.753, 14.078], [1.057, 1.199, 8.651], [6.973, 10.341, 8.662], [4.412, 6.795, 5.326], [4.245, 4.676, 7.829], [9.366, 8.758, 5.475], [4.045, 2.17, 8.412], [6.909, 6.434, 11.268], [7.913, 9.271, 6.055], [8.308, 4.665, 6.231], [7.144, 5.593, 5.428], [2.264, 9.379, 8.802], [2.947, 4.04, 16.425], [2.872, 6.86, 6.047], [5.365, 10.351, 8.304], [4.782, 6.414, 9.77], [7.734, 9.245, 7.704], [3.17, 9.981, 11.225], [6.051, 6.814, 5.841], [4.257, 6.322, 12.257], [7.751, 3.126, 6.205], [7.253, 0.388, 11.899], [6.166, 1.023, 15.61], [4.105, 9.615, 13.664], [9.127, 5.293, 12.066], [1.903, 3.441, 7.291], [10.018, 3.183, 9.609], [0.908, 4.65, 6.768], [2.012, 5.026, 12.105], [4.546, 9.763, 12.074], [0.64, 10.018, 6.786], [0.274, 8.526, 6.294], [4.538, 0.976, 7.454], [0.903, 2.466, 9.653], [1.712, 7.989, 5.657], [0.974, 1.802, 11.223], [10.399, 8.524, 14.646], [2.17, 5.81, 21.852], [9.962, 2.515, 19.568], [10.143, 2.314, 21.646], [3.568, 3.833, 19.629], [2.171, 9.31, 21.855], [7.319, 4.126, 18.24], [4.796, 5.603, 19.484], [7.999, 6.388, 14.16], [9.871, 5.957, 19.455], [0.69, 5.687, 17.971], [3.636, 9.309, 23.253], [6.301, 0.566, 22.151], [7.416, 2.317, 21.853], [4.888, 5.815, 21.668], [6.301, 7.564, 22.151], [0.434, 0.676, 20.023], [4.931, 0.563, 23.625], [3.587, 0.253, 19.312], [7.747, 4.066, 23.669], [10.301, 9.314, 19.532], [6.361, 9.462, 17.828], [8.811, 4.286, 19.69], [7.413, 9.315, 21.856], [0.341, 2.889, 17.837], [3.636, 2.308, 23.253], [8.893, 2.314, 23.233], [10.185, 7.564, 23.6], [7.745, 0.567, 23.668], [10.142, 5.813, 21.646], [3.635, 5.809, 23.25], [4.888, 9.314, 21.669], [0.979, 7.639, 19.911], [4.628, 2.13, 19.547], [2.488, 7.558, 23.669], [1.397, 9.825, 17.962], [2.488, 4.059, 23.668], [4.932, 7.56, 23.626], [1.056, 0.559, 22.134], [8.881, 10.093, 18.198], [1.911, 7.476, 17.943], [1.056, 4.059, 22.131], [6.01, 0.573, 20.028], [2.488, 0.558, 23.674], [8.461, 8.329, 13.913], [8.893, 5.813, 23.233], [2.027, 4.102, 18.262], [6.082, 3.946, 19.996], [10.187, 4.061, 23.601], [8.82, 7.825, 19.764], [10.184, 0.564, 23.601], [4.932, 4.062, 23.627], [5.885, 7.451, 19.927], [4.889, 2.316, 21.67], [8.318, 6.004, 17.943], [8.804, 0.84, 15.927], [5.072, 9.257, 19.452], [3.052, 5.963, 18.574], [2.171, 2.308, 21.855], [7.986, 7.98, 17.904], [1.056, 7.56, 22.131], [8.892, 9.313, 23.233], [7.353, 0.959, 17.417], [7.415, 5.814, 21.854], [3.686, 8.434, 18.275], [8.008, 8.642, 15.918], [7.746, 7.564, 23.668], [6.301, 4.065, 22.152], [10.141, 9.314, 21.646], [0.833, 4.08, 20.057], [10.155, 8.11, 17.612], [7.806, 3.137, 16.491], [2.837, 1.98, 17.912], [3.114, 1.99, 14.254], [10.096, 9.834, 16.384], [9.051, 3.002, 11.537], [7.317, 1.939, 12.608], [2.87, 3.087, 12.118], [8.133, 2.095, 18.826], [0.052, 5.879, 14.413], [1.858, 7.438, 15.927], [10.205, 2.676, 15.8], [7.336, 9.759, 13.143], [5.442, 9.444, 15.601], [7.09, 2.533, 14.612], [2.431, 0.194, 14.458], [0.952, 0.649, 15.762], [5.591, 2.317, 17.785], [5.45, 3.509, 14.775], [4.157, 2.603, 16.044], [1.976, 7.379, 13.346], [5.782, 5.34, 17.841]]}, "structure_after_r2SCAN": {"cell_angstrom": [10.5, 10.5, 29.0], "elements": "O Si Si Si O O O Si O O O O O O O Si O O Si Si O O Si O O Si O O Si O Si O Si O Si O O O Si O O O O O Si Si O O O Si O O O O Si O O Si O O O O O Si O Si O Si Si Si O O O O Hf O O O Hf Hf O Hf O Hf Hf O O Hf O O O O Hf O O O O Hf Hf O O O Hf O O Hf O O O O Hf O Hf Hf O O Hf Hf Hf O O O O O O O O O Hf O O Hf Hf Hf Hf O O O O Hf O O O O O O Zr Ca O Ca O O O Ca O Ca Zr Zr O O O Zr O O", "tags": "00010101100101010011101101110001011110000001000010010101011110101100010112121211111222221212111212222222112122211212121121221211112122121122211111111111111111111111", "positions_angstrom": [[7.743, 0.365, 5.66], [9.655, 6.299, 8.279], [7.18, 1.645, 6.535], [8.452, 6.65, 11.183], [1.966, 5.513, 5.862], [2.347, 3.395, 9.732], [10.245, 7.582, 7.494], [2.037, 9.04, 10.361], [3.409, 0.339, 16.322], [6.762, 8.245, 5.466], [7.498, 1.3, 8.113], [0.552, 9.602, 10.699], [8.402, 5.485, 7.628], [5.433, 0.539, 11.78], [0.429, 5.288, 8.201], [0.177, 0.346, 11.66], [3.124, 0.401, 6.887], [3.268, 7.054, 7.625], [0.84, 7.361, 14.467], [2.475, 6.489, 12.026], [8.886, 7.947, 11.988], [9.973, 4.476, 5.909], [5.274, 6.89, 11.211], [5.278, 8.467, 11.496], [5.882, 6.712, 7.453], [9.097, 5.379, 13.664], [9.115, 0.677, 11.756], [7.279, 10.325, 10.251], [1.796, 0.036, 7.757], [5.55, 1.588, 6.336], [4.544, 6.226, 8.211], [2.241, 7.465, 10.706], [3.195, 3.532, 8.303], [9.111, 6.687, 9.728], [2.612, 0.538, 17.789], [0.925, 0.086, 13.052], [8.925, 3.79, 13.929], [1.057, 1.199, 8.651], [6.973, 10.341, 8.662], [4.412, 6.795, 5.326], [4.245, 4.676, 7.829], [9.366, 8.758, 5.475], [4.045, 2.17, 8.412], [6.824, 6.383, 11.246], [7.913, 9.271, 6.055], [8.308, 4.665, 6.231], [7.144, 5.593, 5.428], [2.264, 9.379, 8.802], [2.85, 4.171, 16.19], [2.872, 6.86, 6.047], [5.365, 10.351, 8.304], [4.734, 6.429, 9.765], [7.734, 9.245, 7.704], [3.105, 9.935, 11.212], [6.051, 6.814, 5.841], [4.139, 6.291, 12.219], [7.751, 3.126, 6.205], [7.177, 0.447, 11.844], [6.017, 1.166, 15.501], [4.037, 9.679, 13.634], [9.112, 5.367, 11.995], [1.903, 3.441, 7.291], [10.027, 3.196, 9.567], [0.908, 4.65, 6.768], [1.871, 5.036, 12.057], [4.489, 9.78, 12.049], [0.64, 10.018, 6.786], [0.274, 8.526, 6.294], [4.538, 0.976, 7.454], [0.902, 2.466, 9.648], [1.712, 7.989, 5.657], [0.95, 1.793, 11.202], [10.191, 8.589, 14.484], [2.069, 6.071, 21.635], [9.884, 2.768, 19.353], [10.042, 2.576, 21.428], [3.473, 4.122, 19.408], [2.07, 9.571, 21.638], [7.24, 4.367, 18.04], [4.713, 5.858, 19.253], [7.901, 6.381, 14.087], [9.804, 6.167, 19.255], [0.622, 5.945, 17.748], [3.535, 9.57, 23.035], [6.2, 0.827, 21.933], [7.315, 2.578, 21.636], [4.787, 6.076, 21.451], [6.2, 7.825, 21.934], [0.329, 0.925, 19.808], [4.83, 0.824, 23.408], [3.448, 0.483, 19.224], [7.646, 4.327, 23.452], [10.188, 9.558, 19.331], [6.23, 9.687, 17.678], [8.717, 4.513, 19.502], [7.312, 9.576, 21.638], [0.257, 3.159, 17.628], [3.535, 2.57, 23.035], [8.792, 2.575, 23.016], [10.084, 7.825, 23.383], [7.644, 0.828, 23.451], [10.041, 6.074, 21.428], [3.534, 6.07, 23.033], [4.787, 9.576, 21.452], [0.893, 7.878, 19.709], [4.476, 2.387, 19.36], [2.387, 7.82, 23.452], [1.28, 10.036, 17.825], [2.387, 4.32, 23.451], [4.831, 7.822, 23.408], [0.955, 0.82, 21.916], [8.723, 10.282, 18.042], [1.807, 7.729, 17.762], [0.955, 4.32, 21.913], [5.917, 0.841, 19.785], [2.387, 0.82, 23.456], [8.272, 8.346, 13.833], [8.792, 6.074, 23.016], [1.953, 4.36, 18.021], [5.98, 4.207, 19.773], [10.086, 4.322, 23.384], [8.738, 8.018, 19.609], [10.083, 0.825, 23.384], [4.831, 4.324, 23.41], [5.826, 7.712, 19.697], [4.788, 2.577, 21.452], [8.27, 6.209, 17.754], [8.623, 1.013, 15.788], [4.952, 9.514, 19.281], [3.009, 6.218, 18.264], [2.07, 2.569, 21.638], [7.817, 8.15, 17.823], [0.955, 7.821, 21.914], [8.791, 9.574, 23.016], [7.193, 1.147, 17.32], [7.314, 6.076, 21.636], [3.578, 8.713, 18.092], [7.839, 8.768, 15.805], [7.645, 7.825, 23.45], [6.2, 4.326, 21.934], [10.04, 9.575, 21.428], [0.742, 4.354, 19.832], [10.027, 8.328, 17.455], [7.663, 3.358, 16.294], [2.717, 2.198, 17.814], [2.989, 2.032, 14.114], [9.891, 9.974, 16.195], [9.05, 3.049, 11.49], [7.233, 2.026, 12.457], [2.9, 3.177, 12.094], [8.065, 2.332, 18.62], [-0.022, 5.961, 14.363], [1.739, 7.778, 15.735], [10.128, 2.774, 15.63], [7.235, 9.869, 13.12], [5.351, 9.553, 15.531], [6.995, 2.618, 14.476], [2.332, 0.239, 14.391], [0.787, 0.757, 15.599], [5.455, 2.549, 17.607], [5.32, 3.565, 14.538], [4.053, 2.705, 15.859], [1.84, 7.439, 13.21], [5.738, 5.641, 17.63]]}, "run_times": ["melt and quench of 2 cells with the learned potential PET-MAD, 64 runs (164 atoms): 1,963 to 5,732 s each on 4 vCPUs (AMD EPYC, Intel Xeon).", "r²SCAN relaxation, 127 runs (164 atoms): 104 to 916 s each on 16 vCPUs (AMD EPYC, Intel Xeon).", "HSE06 single point, 4 runs (164 atoms): 477 to 692 s each on 16 vCPUs (AMD EPYC, Intel Xeon)."]}